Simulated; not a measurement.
{"formula": "Mg2MnTiN4", "space_group": "P2/m", "property": "lattice thermal conductivity", "of": {"temperature_K": 300}, "method": {"name": "harmonic phonons by finite displacements in r²SCAN", "program": "Our DFT code for the forces and phonopy 4.13 for the interpolation, with our own scripts for the force constants and sums", "known_error": "In our tests of r²SCAN, 11 of 136 crystals with a measured structure had an imaginary mode, and in 7 crystals whose lowest mode was at 20i to 73i cm⁻¹, VASP's lay within 9 cm⁻¹ of it."}, "notes": ["The remaining notes are on the crystal's structure and ground state.", "r²SCAN can choose the wrong magnetic order, or give one to a crystal that really has none."], "caution": "Some of these results are doubtful; see the notes after them.", "structure": {"cell": {"a": 5.114, "b": 2.974, "c": 5.246, "beta": 109.13}, "sites": [["Mg", "1a", 0, 0, 0], ["Mg", "1e", 0.5, 0.5, 0], ["Mn", "1f", 0, 0.5, 0.5], ["Ti", "1g", 0.5, 0, 0.5], ["N", "2m", 0.2368, 0, 0.7261], ["N", "2n", 0.2538, 0.5, 0.2706]], "relaxed_in": "r²SCAN", "starting_structure": "a calculated one from the Alexandria database"}, "values": {"conductivity_W_per_m_K": null}, "ground_state": {"method": "r²SCAN", "program": "our DFT code", "energy_above_hull_meV_per_atom": 22, "magnetic_order": "antiferromagnetic"}, "notes_on_the_results": {"notes": ["No conductivity was calculated, since the Boltzmann equation needs every phonon to be real.", "There are imaginary modes at 4 of the 12 wavevectors that were calculated. The lowest calculated mode is 67i cm⁻¹ at Γ. It has 72% of its kinetic energy on Ti and 13% on N, and moves the atoms mostly along b. Ti moves furthest. So the crystal would distort at 0 K, unless zero-point motion prevents it. Heat can make such a structure stable, which harmonic phonons can't show.", "The remaining notes are on the crystal's structure and ground state.", "Without a U, the gap in r²SCAN of a compound with moments on an open d shell can be several times too narrow."]}, "run_times": {"this_property": ["Our DFT code, r²SCAN single point, 103 runs (spin-polarised): from 17 s (16 atoms, 384 k-points) to 3.5 min (64 atoms, 96 k-points) on 16 vCPUs (AMD EPYC), summing to 2.7 h.", "Our DFT code, PBEsol+U single point (16 atoms, 60 k-points, spin-polarised): 11 s on 4 vCPUs (AMD EPYC).", "Our DFT code, PBEsol+U single point, 2 runs (16 atoms, spin-polarised): 10 s (240 k-points) and 11 s (264 k-points) on 16 vCPUs (AMD EPYC).", "Our DFT code, PBEsol+U relaxation (16 atoms, 120 k-points, spin-polarised, 5 steps): 12 s on 16 vCPUs (AMD EPYC).", "Our DFT code, PBEsol+U single point with band energies, 3 runs (16 atoms, 264 k-points, spin-polarised): from 11 s (bands at 20 k-points) to 25 s (bands at 242 k-points) on 16 vCPUs (AMD EPYC), summing to 49 s.", "Our DFT code, PBEsol+U DFPT permittivity and Born charges with their ground state (16 atoms, 264 k-points, further k-points of its own for the field's response, spin-polarised): 83 s on 16 vCPUs (AMD EPYC).", "phonopy, phonon spectrum and thermal properties from given force constants (8 atoms): 4 s on 4 vCPUs (AMD EPYC).", "phonopy, phonon density of states from given force constants (8 atoms): 3 s on 4 vCPUs (AMD EPYC).", "Together these used 45 vCPU-hours."]}}